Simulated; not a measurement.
{"formula": "YMg14Nb", "space_group": "Amm2", "property": "magnetic ground state among collinear orders", "method": {"name": "r²SCAN", "program": "dft", "known_error": "On metals with no moment on V to Ni or in an f shell in our tests, it told rightly whether a magnet has a net moment or is an antiferromagnet in 4 of 7, gave moments to 7 of 18 that have no magnetic order, and made weak magnets' moments several times too large. Its competing phases and elements may have used any of our builds. Put on one zero, their energies agreed within 0.13 meV per atom in nine of ten, but about one magnetic run in fifty ended in another state."}, "notes": ["The moments are spins alone, and a site's is that within a sphere whose radius is about 0.4 of its atom's shortest bond.", "r²SCAN can give a metal moments that are too large, or that the real one lacks, and can choose the wrong order."], "caution": "Some of these results are doubtful; see the notes after them.", "structure": {"cell": {"a": 10.314, "b": 6.307, "c": 11.295}, "sites": [["Y", "2a", 0, 0, 0], ["Mg", "2b", 0.5, 0, 0.0045], ["Mg", "2b", 0.5, 0, 0.5019], ["Mg", "4c", 0.2389, 0, 0.3444], ["Mg", "4c", 0.2577, 0, 0.8394], ["Mg", "4d", 0, 0.2449, 0.7482], ["Mg", "4e", 0.5, 0.2473, 0.2535], ["Mg", "8f", 0.2513, 0.2442, 0.5895], ["Nb", "2a", 0, 0, 0.5035]], "relaxed_in": "r²SCAN", "starting_structure": "a calculated one from the Alexandria database"}, "values": {"magnetic_order": "antiferromagnetic", "kind_of_order_is_decided_in_this_method": true, "net_moment_μB_per_formula_unit": 0.0, "site_moments_μB": {"Nb": [1.76, -1.76]}, "list_of_orders": [{"order": "the ground state's order (spins opposed in none of the Nb–Nb pairs at 6.29 Å, all at 6.48 Å and all at 10.30 Å)", "energy_meV_per_magnetic_atom": -43}, {"order": "spins opposed in none of the Nb–Nb pairs at 6.29 Å, all at 6.48 Å and none at 10.30 Å", "energy_meV_per_magnetic_atom": -33}, {"order": "spins opposed in all of the Nb–Nb pairs at 6.29 Å, half at 6.48 Å and all at 10.30 Å", "energy_meV_per_magnetic_atom": -32}, {"order": "spins opposed in all of the Nb–Nb pairs at 6.29 Å, half at 6.48 Å and none at 10.30 Å", "energy_meV_per_magnetic_atom": -28}, {"order": "parallel spins", "energy_meV_per_magnetic_atom": 0}]}, "ground_state": {"method": "r²SCAN", "program": "dft", "energy_above_hull_meV_per_atom": 98}, "notes_on_the_results": {"notes": ["By their coarse meshes of k-points, the list's energies can be several meV off.", "Learned potentials relaxed some other structures of this formula and put them higher, and DFT didn't calculate them, so one may still be lower.", "Spins are parallel out to 6.31 Å, and opposed in all of the Nb–Nb pairs at 6.47 Å. The spins form alternating (102) layers, 5.0 Å apart.", "This is the lowest state found from seven collinear starts. The list's distances and energies, per Nb, are from rougher runs with fewer k-points, on the structure relaxed from parallel spins. With the two compared states relaxed and with the full k-points, this state lies 60 meV per Nb below parallel spins. The list leaves out further states, from +20 up.", "By our own fit to the orders' energies, the Nb–Nb pairs at 6.29 Å favour opposed spins, yet this order has them parallel. So a non-collinear order, which this search leaves out, may be lower."]}}